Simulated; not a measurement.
{"formula": "TlY(SeO4)2", "space_group": "P-3m1", "property": "effective masses", "method": {"name": "r²SCAN without spin–orbit coupling or phonons, as the bare bands' conductivity masses, averaged over each edge's carriers at 300 K", "program": "The DFT code and BoltzTraP2 26.3.1", "known_error": "We have no test on bands as narrow as its holes', whose masses depend strongly on the functional, and whose real carriers often hop as small polarons, while in our tests the electrons' masses of 12 semiconductors were 8% off HSE06's."}, "notes": ["A carrier's mass is the harmonic mean over directions.", "The distance to the next band is the least at one k-point, among the states within 0.1 eV of the edge.", "Spin–orbit coupling on its heavy atoms can change the masses markedly.", "The remaining notes are on the crystal's structure and ground state.", "The gap in r²SCAN is typically 20 to 30% too narrow, by our tests."], "caution": "Some of these results are doubtful; see the notes after them.", "structure": {"cell": {"a": 5.672, "c": 7.917}, "sites": [["Tl", "1a", 0, 0, 0], ["Y", "1b", 0, 0, 0.5], ["Se", "2d", "1/3", "2/3", 0.2494], ["O", "2d", "1/3", "2/3", 0.0459], ["O", "6i", 0.1769, 0.8231, 0.3245]], "relaxed_in": "r²SCAN", "starting_structure": "a calculated one, made by putting other elements into a structure from the Materials Project or the Crystallography Open Database and relaxing it with the learned potential PET-OMat"}, "values": {"electron_mass_mₑ": 0.62, "electron_masses_by_direction_mₑ": {"in the ab plane": 0.5, "along c": 1.2}, "electron_density_of_states_mass_mₑ": 0.65, "effective_density_of_conduction_states_at_300_K_per_cm3": 1.3e+19, "conduction_bottom_at": "A", "distance_to_the_next_conduction_band_eV": 1.05, "hole_mass_mₑ": 12, "hole_masses_by_direction_mₑ": {"in the ab plane": 13, "along c": 10}, "hole_density_of_states_mass_mₑ": 19, "effective_density_of_valence_states_at_300_K_per_cm3": 2e+21, "valence_top_at": "L", "distance_to_the_next_valence_band_eV": 0.0}, "ground_state": {"method": "r²SCAN", "program": "dft", "energy_above_hull_meV_per_atom": 10, "magnetic_order": "none"}, "notes_on_the_results": {"notes": ["HSE06 puts the valence top at H, so the holes' masses may differ from these.", "The remaining notes are on the crystal's structure and ground state.", "The crystal lies 10 meV per atom above another structure of this formula, one from Alexandria in space group C2/m."]}, "run_times": {"this_property": ["r²SCAN single point with band energies, 2 runs (12 atoms, 48 k-points): 5 s (bands at 1 k-point) and 7 s (bands at 38 k-points) on 4 vCPUs (AMD EPYC).", "r²SCAN single point with band energies, 4 runs (12 atoms, 48 k-points): from 7 s (bands at 84 k-points) to 11 s (bands at 200 k-points) on 16 vCPUs (AMD EPYC), summing to 37 s.", "BoltzTraP2, band interpolation and Boltzmann transport (12 atoms, 8 bands, 286 irreducible k-points): 7 s on 4 vCPUs (AMD EPYC).", "Together these used 11 vCPU-minutes."]}}